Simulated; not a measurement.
{"what": "The least recoil energy that knocks OH off a surface, as in sputtering and in the ion step of plasma atomic layer etching", "surface": "hydroxylated MgO(111), with 13.1 bridging OH per nm²", "kick": "It's given to the group OH, led by its O, along the outward normal. All its atoms get the same velocity, whereas a real collision usually hits one. Of a recoil of the O alone, only 94% would be the motion of the group as a whole, so its threshold could be quite different.", "series": "Other records change the material, its ending, the modifier, its coverage, the kicked atoms or the angle.", "method": "Born–Oppenheimer molecular dynamics in plane-wave PAW DFT, with r²SCAN in VASP, a cutoff of 400 eV and no dipole correction. It has Γ alone, Gaussian smearing of 0.08 eV, whose free energy it follows, and the PAW files H, Mg and O.", "search": "The kicked atoms are given one common velocity, and the rest start still, at 0 K. Velocity Verlet moves them on VASP's forces, with no thermostat and a time step that keeps each move under about 0.1 Å. As bonds stretch, the electrons are solved again from spin-polarised starts, and a lower state is taken. A trial near the threshold then goes back to about where that state became the lower. The energy that it still gains is added to the outward motion of the kicked atoms and their ligands. A trial ends once the leading atom has turned back, or has come clear, with whatever it carries, by 2.5 Å more than the covalent radii's sum and at least 4 Å, or by 0.8 Å less once it's over the whole slab and pulled by under 0.2 eV/Å. One that does neither in 1.6 ps or 700 steps, or that nears the slab's next image, counts as not leaving. One that is clear counts as leaving if it has energy to spare. That is its kinetic energy along the normal, less the binding that remains and the numerical drift of the total energy, of which a hot molecule, or one with atoms that weren't kicked, is charged only its rise's share. The binding comes from the slab and the fragment calculated apart, each neutral and as it stands. Kicks are tried until one that takes it off and one that doesn't lie within 6%. That assumes that a stronger kick never does less, which can fail where the atom runs into others or can take them with it. Where that seemed likely, a weaker kick was tried too.", "limits": "This is one site and one direction, and counts only the first flight. What leaves is taken to be neutral, and the electrons stay in their lowest state that was found. Their total spin is free to change, which a real flight may be too quick for, and would then cost more. There are no vibrations, which would spread the threshold, and no spin–orbit coupling, which would lower it for a heavy open-shell atom. It isn't the ion energy at which sputtering begins, since an ion passes on only part of its energy, and that has to be turned outwards.", "check_against_measurements": "Three thresholds in r²SCAN were checked against electron-beam damage. A threshold's largest part is the energy to free an atom, which was checked by 24 elements' cohesive energies, without zero-point or spin–orbit terms. In r²SCAN those are a mean of 0.36 eV (6%) off, and the differences between elements 0.51 eV (25%), of which 94% have the right sign. The three thresholds meet the marks that were set beforehand, and those differences miss theirs, of 20%. Neither check has a surface of this sort, so it's unchecked.", "slab": "Mg₃₆H₂₄O₄₈, over 91 Å². The slab was cut from the bulk crystal, with 3 layers of Mg, of which the lowest is held. Both its outer planes are of OH. Its lattice is r²SCAN+rVV10's, from our DFT code. Its free atoms were relaxed in r²SCAN in VASP, to a largest force of 0.02 eV/Å.", "threshold_in_r²SCAN": {"eV": 6.82, "between_eV": [6.54, 6.9], "found": "where the spare energy vanishes, by interpolation", "the_O_leaves_just_above_it_as": "OH", "ratio_to_the_frozen_removal_energy": 1.14}, "doubts": ["Some of these results are doubtful; see the notes after them."], "the_kicked_atoms": {"about": "In r²SCAN, before the kick. Bonds are judged by distance, up to 1.25 times the covalent radii's sum, but none is counted between a compound's cations, and only one for an H on a non-metal. Bader's charges scatter by about 0.1 e between like atoms.", "kicked_mass_Da": 17.0, "depth_of_the_O_under_the_highest_atom_Å": 0.96, "bonds_to_the_rest_Å": {"O–Mg": [2.02, 2.02, 2.02]}, "bonds_within_the_group_Å": {"O–H": [0.96]}, "Bader_charges_e": {"the_kicked_O": -1.47, "the_whole_group": -0.85, "mean_of_the_atoms_that_hold_it": {"Mg": 1.67}}, "the_slab's_gap_on_these_k_points_eV": 3.22}, "frozen_removal_energy": {"about": "The energy to take the kicked atoms far away with every atom frozen, theirs and the slab's, as single points on the r²SCAN structure. The slab and the free atoms are each neutral, and each the lowest that a few starting spins led to. The other methods start from r²SCAN's electronic states, and only rVV10 has long-range dispersion. Nothing relaxes, so it's more than a desorption energy.", "eV": {"r²SCAN": 6.0, "r²SCAN+rVV10": 6.08, "PBEsol": 5.99, "RPBE": 5.23, "HSE06": 5.77}, "the_methods": "agree that it costs energy", "spread_eV": 0.86, "spread_%_of_r²SCAN's": 14.3, "moments_in_r²SCAN_μB": {"free OH": 1, "the slab that is left": 1.0}}, "trials_in_r²SCAN": [{"kick_eV": 6.54, "outcome": "OH comes clear, but would fall back", "after_fs": 66, "steps_calculated": 48, "highest_rise_of_the_group's_centre_Å": 3.92, "kinetic_energy_along_the_normal_eV": 1.71, "binding_that_remains_eV": 1.84, "spare_eV": -0.3, "gained_by_changes_of_spin_state_eV": 0.01, "drift_of_the_total_energy_%_of_the_kick": 2.7}, {"kick_eV": 6.9, "outcome": "OH leaves", "after_fs": 62, "steps_calculated": 46, "highest_rise_of_the_group's_centre_Å": 3.89, "kinetic_energy_along_the_normal_eV": 2.04, "binding_that_remains_eV": 1.81, "spare_eV": 0.09, "gained_by_changes_of_spin_state_eV": 0.01, "drift_of_the_total_energy_%_of_the_kick": 2.1}, {"kick_eV": 7.394, "outcome": "OH leaves", "after_fs": 57, "steps_calculated": 44, "highest_rise_of_the_group's_centre_Å": 3.85, "kinetic_energy_along_the_normal_eV": 2.54, "binding_that_remains_eV": 1.74, "spare_eV": 0.61, "gained_by_changes_of_spin_state_eV": 0.01, "drift_of_the_total_energy_%_of_the_kick": 2.5}, {"kick_eV": 8.706, "outcome": "OH leaves", "after_fs": 49, "steps_calculated": 43, "highest_rise_of_the_group's_centre_Å": 3.83, "kinetic_energy_along_the_normal_eV": 3.7, "binding_that_remains_eV": 1.72, "spare_eV": 1.83, "gained_by_changes_of_spin_state_eV": 0.01, "drift_of_the_total_energy_%_of_the_kick": 1.7}], "the_slowest_flight_that_left": {"about": "In r²SCAN, after the kick of 6.9 eV. The rise, the kinetic energy and the pull are along the normal, for the centre of mass of the kicked atoms with any ligands that hung on them, less any that have broken away. Their moment is that within the PAW spheres, which hold only part of it.", "columns": ["fs", "rise_Å", "kinetic_energy_eV", "the_cell's_potential_energy_eV", "pull_back_eV_per_Å", "moment_μB"], "rows": [[6.21, 0.54, 6.04, 0.88, 2.45, 0.0], [13.02, 1.07, 4.81, 1.97, 1.95, 0.0], [19.26, 1.51, 4.1, 2.5, 1.34, 0.0], [27.44, 2.04, 3.43, 3.16, 1.28, 0.0], [36.31, 2.57, 2.82, 3.51, 1.05, 0.0], [45.31, 3.06, 2.42, 3.88, 0.66, 0.0], [54.31, 3.52, 2.2, 4.41, 0.41, 0.0]], "hardest_pull_eV_per_Å": 2.47, "at_a_rise_of_Å": 0.63, "as_OH_comes_clear": {"angle_from_the_normal_deg": 0, "kinetic_energy_of_its_sideways_motion_eV": 0.0, "kinetic_energy_of_its_rotation_and_vibration_eV": 0.0, "kinetic_energy_of_the_slab_eV": 0.51, "largest_move_of_an_atom_of_the_slab_Å": 0.22}}, "tests_of_the_method": {"The frozen removal energy in r²SCAN on a shifted 2×2 mesh": {"eV": 6.1, "difference_eV": 0.09, "difference_%": 1.5}}, "structure": {"about": "In Å, with atoms counted from 0.", "cell": [[10.276, 0.0, 0.0], [-5.138, 8.899, 0.0], [0.0, 0.0, 22.9]], "symbols": ["H", "H", "H", "H", "H", "H", "H", "H", "H", "H", "H", "H", "O", "O", "O", "O", "O", "O", "O", "O", "O", "O", "O", "O", "Mg", "Mg", "Mg", "Mg", "Mg", "Mg", "Mg", "Mg", "Mg", "Mg", "Mg", "Mg", "O", "O", "O", "O", "O", "O", "O", "O", "O", "O", "O", "O", "Mg", "Mg", "Mg", "Mg", "Mg", "Mg", "Mg", "Mg", "Mg", "Mg", "Mg", "Mg", "O", "O", "O", "O", "O", "O", "O", "O", "O", "O", "O", "O", "Mg", "Mg", "Mg", "Mg", "Mg", "Mg", "Mg", "Mg", "Mg", "Mg", "Mg", "Mg", "O", "O", "O", "O", "O", "O", "O", "O", "O", "O", "O", "O", "H", "H", "H", "H", "H", "H", "H", "H", "H", "H", "H", "H"], "positions": [[-1.714, 5.932, 2.0], [-1.714, 8.898, 2.0], [0.854, 1.482, 2.0], [0.854, 4.449, 2.0], [0.854, 7.415, 2.0], [3.423, 2.966, 2.0], [3.423, 5.932, 2.0], [3.424, 8.898, 2.0], [5.992, 1.482, 2.0], [5.992, 4.449, 2.0], [5.992, 7.415, 2.0], [8.561, 2.966, 2.0], [-1.714, 5.929, 2.954], [-1.714, 8.896, 2.954], [0.855, 1.48, 2.954], [0.855, 4.446, 2.954], [0.855, 7.412, 2.954], [3.424, 2.963, 2.954], [3.424, 5.929, 2.954], [3.424, 8.896, 2.954], [5.993, 1.48, 2.954], [5.993, 4.446, 2.954], [5.993, 7.412, 2.954], [8.562, 2.963, 2.954], [7.705, 4.446, 4.016], [-2.57, 7.413, 4.016], [5.136, 8.896, 4.016], [-0.002, 2.963, 4.016], [-0.002, 5.93, 4.016], [2.567, 1.48, 4.016], [2.567, 4.446, 4.016], [2.567, 7.413, 4.016], [-0.002, 8.896, 4.016], [5.136, 2.963, 4.016], [5.136, 5.93, 4.016], [7.705, 1.48, 4.016], [-0.858, 4.446, 5.235], [-0.858, 7.413, 5.234], [-3.427, 8.896, 5.235], [1.711, 2.963, 5.235], [1.711, 5.93, 5.235], [4.28, 1.48, 5.235], [4.28, 4.446, 5.235], [4.28, 7.413, 5.235], [1.711, 8.896, 5.235], [6.849, 2.963, 5.235], [6.849, 5.93, 5.235], [9.418, 1.48, 5.235], [-1.714, 5.93, 6.447], [-1.714, 8.896, 6.447], [0.854, 1.48, 6.448], [0.855, 4.446, 6.448], [0.855, 7.412, 6.448], [3.424, 2.963, 6.448], [3.424, 5.929, 6.448], [3.423, 8.895, 6.448], [5.993, 1.48, 6.447], [5.993, 4.446, 6.447], [5.993, 7.413, 6.448], [8.562, 2.963, 6.447], [7.705, 4.446, 7.66], [-2.57, 7.413, 7.66], [5.136, 8.896, 7.661], [-0.002, 2.963, 7.661], [-0.002, 5.93, 7.66], [2.567, 1.48, 7.66], [2.567, 4.446, 7.661], [2.567, 7.412, 7.661], [-0.001, 8.896, 7.659], [5.136, 2.963, 7.66], [5.137, 5.93, 7.66], [7.705, 1.48, 7.66], [-0.858, 4.446, 8.878], [-0.858, 7.413, 8.877], [-3.426, 8.896, 8.878], [1.711, 2.963, 8.879], [1.711, 5.93, 8.879], [4.28, 1.48, 8.876], [4.281, 4.446, 8.878], [4.28, 7.413, 8.879], [1.711, 8.896, 8.877], [6.849, 2.963, 8.877], [6.849, 5.93, 8.878], [9.417, 1.48, 8.878], [-1.714, 5.93, 9.939], [-1.714, 8.896, 9.939], [0.855, 1.48, 9.94], [0.854, 4.447, 9.939], [0.855, 7.414, 9.939], [3.425, 2.962, 9.939], [3.425, 5.929, 9.94], [3.422, 8.896, 9.939], [5.993, 1.48, 9.939], [5.993, 4.446, 9.939], [5.994, 7.412, 9.939], [8.561, 2.963, 9.939], [-1.719, 5.933, 10.896], [3.427, 0.001, 10.896], [0.85, 1.477, 10.897], [0.852, 4.449, 10.897], [0.852, 7.419, 10.896], [3.428, 2.957, 10.897], [3.428, 5.926, 10.897], [3.412, 8.896, 10.897], [5.988, 1.48, 10.897], [5.991, 4.442, 10.897], [-4.28, 7.413, 10.897], [8.555, 2.962, 10.896]], "held_atoms": [0, 1, 2, 3, 4, 5, 6, 7, 8, 9, 10, 11, 12, 13, 14, 15, 16, 17, 18, 19, 20, 21, 22, 23, 24, 25, 26, 27, 28, 29, 30, 31, 32, 33, 34, 35], "kicked_atoms": [84, 96], "direction_of_the_kick": [0, 0, 1], "moves_of_over_0.2_Å_by_the_end_of_the_trial_at_6.9_eV": {"Mg 72": [0.09, -0.15, -0.13], "Mg 73": [0.09, 0.15, -0.13], "Mg 82": [-0.18, 0.0, -0.13], "O 84": [0.01, 0.0, 3.89], "H 96": [-0.06, -0.02, 3.89]}}, "notes_on_the_results": {"doubts": ["At 6.54 eV much binding remained where the trajectory stopped, 1.84 eV (28% of the kick). That usually means that the fragment still shares charge with the slab, which r²SCAN exaggerates. Any further loss to the slab is neglected.", "At 6.9 eV much binding remained where the trajectory stopped, 1.81 eV (26% of the kick). That usually means that the fragment still shares charge with the slab, which r²SCAN exaggerates. Any further loss to the slab is neglected."]}, "run_times": ["r²SCAN relaxation in VASP (108 atoms): 171 s on 32 vCPUs (AMD EPYC).", "single point in VASP (r²SCAN), 8 runs (106 to 108 atoms): 71 to 404 s each on 32 vCPUs (AMD EPYC, Intel Xeon).", "single points of a free atom or molecule in VASP, in several spin states (r²SCAN), 5 runs (2 atoms): 30 to 48 s each on 16 vCPUs (AMD EPYC).", "a leg of a r²SCAN trajectory in VASP, 4 runs (108 atoms): 3,056 to 4,444 s each on 32 vCPUs (AMD EPYC, Intel Xeon).", "single points in VASP (r²SCAN, r²SCAN+rVV10, PBEsol, RPBE), 2 runs (106 to 108 atoms): 121 to 150 s each on 32 vCPUs (Intel Xeon).", "single points of a free atom or molecule in VASP, in several spin states (r²SCAN, r²SCAN+rVV10, PBEsol, RPBE) (2 atoms): 60 s on 16 vCPUs (Intel Xeon).", "r²SCAN single point in VASP, with Bader's charges by critic2 (108 atoms): 79 s on 32 vCPUs (Intel Xeon).", "single points in VASP (r²SCAN, HSE06), 2 runs (106 to 108 atoms): 225 to 465 s each on 32 vCPUs (AMD EPYC, Intel Xeon).", "single points of a free atom or molecule in VASP, in several spin states (r²SCAN, HSE06) (2 atoms): 40 s on 16 vCPUs (Intel Xeon)."]}